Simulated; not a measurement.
{"formula": "Ba2TiOF6", "space_group": "Cc", "property": "electric field gradients and quadrupole couplings", "method": {"name": "r²SCAN", "program": "dft", "known_error": "In our tests on 74 crystals, 83 quadrupole couplings of various elements lay typically 10% from the measured ones, and within 25% four times in five, though small ones can be far off."}, "notes": ["The gradients are for atoms at rest. Vzz is the tensor's principal value of largest size. A coupling is the size of eQVzz/h, for the isotope's tabulated quadrupole moment Q (Stone, IAEA, INDC(NDS)-0833, 2021). A site's number counts its element's sites in the structure's order.", "The remaining notes are on the crystal's structure and ground state.", "In a wide-gap oxide of Ti, V, Nb, Ta, Mo or W, the gap in r²SCAN is typically 0 to 15% below the measured edge of absorption, by our tests."], "values": {"sites": {"Ba1": {"Vzz_1e21_V_per_m2": -9.37, "asymmetry": 0.8, "isotope": "137Ba", "quadrupole_coupling_size_MHz": 53.5, "highest_NQR_line_MHz": 29.4}, "Ba2": {"Vzz_1e21_V_per_m2": -10.3, "asymmetry": 0.78, "isotope": "137Ba", "quadrupole_coupling_size_MHz": 58.9, "highest_NQR_line_MHz": 32.3}, "Ti": {"Vzz_1e21_V_per_m2": -7.43, "asymmetry": 0.11, "Vzz_axis": "towards a neighbouring O", "isotope": "49Ti", "quadrupole_coupling_size_MHz": 44.4, "highest_NQR_line_MHz": 9.5}, "O": {"Vzz_1e21_V_per_m2": -1.26, "asymmetry": 0.16, "isotope": "17O", "quadrupole_coupling_size_MHz": 0.78, "highest_NQR_line_MHz": 0.233}, "F1": {"Vzz_1e21_V_per_m2": -1.2, "asymmetry": 0.44}, "F2": {"Vzz_1e21_V_per_m2": 4.4, "asymmetry": 0.43}, "F3": {"Vzz_1e21_V_per_m2": 4.49, "asymmetry": 0.6}, "F4": {"Vzz_1e21_V_per_m2": 4.09, "asymmetry": 0.61}, "F5": {"Vzz_1e21_V_per_m2": 1.77, "asymmetry": 0.52}, "F6": {"Vzz_1e21_V_per_m2": 4.94, "asymmetry": 0.67}}}, "structure": {"cell": {"a": 11.412, "b": 9.306, "c": 7.224, "beta": 126.72}, "sites": [["Ba", "4a", 0, 0.1204, 0], ["Ba", "4a", 0.2027, 0.3264, 0.6549], ["Ti", "4a", 0.3765, 0.0062, 0.5687], ["O", "4a", 0.372, 0.0629, 0.7931], ["F", "4a", 0.0016, 0.1457, 0.3716], ["F", "4a", 0.0582, 0.4053, 0.177], ["F", "4a", 0.1871, 0.0863, 0.8901], ["F", "4a", 0.2814, 0.1824, 0.3908], ["F", "4a", 0.3164, 0.4585, 0.0477], ["F", "4a", 0.4768, 0.1688, 0.2085]], "relaxed_in": "r²SCAN", "starting_structure": "a measured one from the Crystallography Open Database"}, "ground_state": {"method": "r²SCAN", "program": "dft", "energy_above_hull_meV_per_atom": 7, "magnetic_order": "none"}, "run_times": {"this_property": ["r²SCAN single point with electric field gradients (20 atoms, 5×5×5 k-mesh): 12 s on 16 vCPUs (AMD EPYC)."]}}